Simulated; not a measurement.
{"formula": "SrCuF6", "space_group": "P-1", "property": "magnetic ground state among collinear orders", "method": {"name": "r²SCAN", "program": "dft", "known_error": "On insulators without a U in our tests, it told rightly whether a magnet has a net moment or is an antiferromagnet in 124 of 135, missed measured ordered moments by 0.4 μB on average, and gave an order to 9 of 22 that really have none. Its competing phases and elements may have used any of our builds. Put on one zero, their energies agreed within 0.13 meV per atom in nine of ten, but about one magnetic run in fifty ended in another state."}, "notes": ["The moments are spins alone, and a site's is that within a sphere whose radius is about 0.4 of its atom's shortest bond.", "A label such as F3 counts that element's sites, in the structure's order."], "caution": "Some of these results are doubtful; see the notes after them.", "structure": {"cell": {"a": 4.485, "b": 4.69, "c": 5.968, "alpha": 103.17, "beta": 127.47, "gamma": 81.5}, "sites": [["Sr", "1a", 0, 0, 0], ["Cu", "1g", 0, 0.5, 0.5], ["F", "2i", 0.0857, 0.5636, 0.2605], ["F", "2i", 0.2939, 0.1839, 0.5568], ["F", "2i", 0.3961, 0.7477, 0.8227]], "relaxed_in": "r²SCAN", "starting_structure": "a calculated one from the Alexandria database"}, "values": {"magnetic_order": "antiferromagnetic", "kind_of_order_is_decided_in_this_method": true, "net_moment_μB_per_formula_unit": 0.0, "site_moments_μB": {"Cu": [0.55, -0.55], "F3": [0.19, -0.19]}, "list_of_orders": [{"order": "the ground state's order (spins opposed in all of the Cu–Cu pairs at 4.49 Å, all at 4.69 Å and none at 4.81 Å)", "energy_meV_per_magnetic_atom": -5.1}, {"order": "spins opposed in none of the Cu–Cu pairs at 4.49 Å, all at 4.69 Å and none at 4.81 Å", "energy_meV_per_magnetic_atom": -4.5}, {"order": "spins opposed in all of the Cu–Cu pairs at 4.49 Å, none at 4.69 Å and all at 4.81 Å", "energy_meV_per_magnetic_atom": -3.4}, {"order": "spins opposed in none of the Cu–Cu pairs at 4.49 Å, none at 4.69 Å and all at 4.81 Å", "energy_meV_per_magnetic_atom": -3.2}, {"order": "parallel spins", "energy_meV_per_magnetic_atom": 0}]}, "ground_state": {"method": "r²SCAN", "program": "dft", "energy_above_hull_meV_per_atom": 0}, "notes_on_the_results": {"notes": ["By their coarse meshes of k-points, the list's energies can be several meV off.", "The crystal's relaxation moved far from the starting structure.", "Spins are opposed in all of the Cu–Cu pairs at 4.49 Å and in all at 4.69 Å. The spins form alternating (1 1 −1) layers, 3.5 Å apart.", "This is the lowest state found from 13 collinear starts. The list's distances and energies, per Cu, are from rougher runs with fewer k-points, on the structure relaxed from parallel spins. With the full k-points, and relaxed only where that promised a gain, this state lies 5.1 meV per Cu below parallel spins. Relaxing this order promised next to no gain, so its structure is the one to which the parallel start relaxed. The list leaves out further states, from −1.7 up.", "Without a U, the gap in r²SCAN of a compound with moments on an open d shell can be several times too narrow."]}}